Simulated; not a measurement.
{"formula": "VWAl", "space_group": "Cmcm", "property": "Bader charges", "method": {"name": "r²SCAN, with Bader's analysis of the density", "program": "our DFT code", "known_error": "In our tests on over 100 crystals, our DFT code's and VASP's mean charges of an element differed by 0.01 e in the median, and by about 0.3 e at most, in perchlorates, where our DFT code's match a calculation with all the electrons."}, "notes": ["A Bader charge is not an oxidation state: in a salt it's usually smaller, and in an alloy it also counts how the atoms share the space.", "Our own script averages the atoms' charges, and gives any maximum of the density on a bond between two like atoms of a non-metal or metalloid to those atoms.", "Electrons between the atoms, as in an electride, count as an atom's unless the density has a maximum there.", "The values leave out spin–orbit coupling."], "structure": {"cell": {"a": 3.135, "b": 12.997, "c": 4.271}, "sites": [["V", "4c", 0, 0.0832, 0.25], ["W", "4c", 0, 0.4152, 0.25], ["Al", "4c", 0, 0.747, 0.25]], "relaxed_in": "r²SCAN", "starting_structure": "a calculated one from the Alexandria database"}, "values": {"mean_charges_e": {"V": 0.68, "W": -1.26, "Al": 0.58}, "mean_basin_volumes_Å3": {"V": 10.8, "W": 21.4, "Al": 11.3}}, "ground_state": {"method": "r²SCAN", "program": "our DFT code", "energy_above_hull_meV_per_atom": 91, "magnetic_order": "none"}, "run_times": {"this_property": ["Our DFT code, r²SCAN single point with Bader charges (6 atoms, 960 k-points): 52 s on 4 vCPUs (Intel Xeon)."]}}